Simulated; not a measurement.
{"formula": "(HPOCl3)(AsF6)", "space_group": "Pnma", "property": "electric field gradients and quadrupole couplings", "method": {"name": "r²SCAN+rVV10", "program": "dft", "known_error": "In our tests on 74 crystals, 83 quadrupole couplings of various elements lay typically 10% from the measured ones, and within 25% four times in five, though small ones can be far off."}, "notes": ["The gradients are for atoms at rest. Vzz is the tensor's principal value of largest size. A coupling is the size of eQVzz/h, for the isotope's tabulated quadrupole moment Q (Stone, IAEA, INDC(NDS)-0833, 2021). A site's number counts its element's sites in the structure's order.", "Our tests had no ²H. Where water or a CH₃, NH₃ or NH₄ group turns, a measured coupling is an average, and can be far smaller.", "The remaining notes are on the crystal's structure and ground state.", "In a crystal of molecules, the gap in r²SCAN+rVV10 was typically 35 to 45% narrower than by G₀W₀ in our tests."], "structure": {"cell": {"a": 12.656, "b": 8.272, "c": 8.137}, "sites": [["H", "4c", 0.0967, 0.25, 0.0448], ["As", "4c", 0.4361, 0.25, 0.6892], ["P", "4c", 0.2233, 0.25, 0.2317], ["O", "4c", 0.1763, 0.25, 0.0595], ["Cl", "4c", 0.1142, 0.25, 0.4014], ["Cl", "8d", 0.1875, 0.5591, 0.7577], ["F", "4c", 0.0684, 0.25, 0.7517], ["F", "4c", 0.308, 0.25, 0.6169], ["F", "4c", 0.3957, 0.25, 0.8918], ["F", "4c", 0.4815, 0.25, 0.4804], ["F", "8d", 0.0619, 0.5408, 0.1837]], "relaxed_in": "r²SCAN+rVV10", "starting_structure": "a calculated one from the Materials Project"}, "values": {"sites": {"H": {"Vzz_1e21_V_per_m2": 2.43, "asymmetry": 0.14, "isotope": "2H", "quadrupole_coupling_size_MHz": 0.168, "highest_NQR_line_MHz": 0.131}, "As": {"Vzz_1e21_V_per_m2": 3.14, "asymmetry": 0.15, "isotope": "75As", "quadrupole_coupling_size_MHz": 23.6, "highest_NQR_line_MHz": 11.8}, "P": {"Vzz_1e21_V_per_m2": -2.94, "asymmetry": 0.32}, "O": {"Vzz_1e21_V_per_m2": 12.4, "asymmetry": 0.64, "isotope": "17O", "quadrupole_coupling_size_MHz": 7.68, "highest_NQR_line_MHz": 2.16}, "Cl1": {"Vzz_1e21_V_per_m2": 31.9, "asymmetry": 0.01, "Vzz_axis": "towards a neighbouring P", "isotope": "35Cl", "quadrupole_coupling_size_MHz": 62.9, "highest_NQR_line_MHz": 31.5}, "Cl2": {"Vzz_1e21_V_per_m2": 31.6, "asymmetry": 0.07, "Vzz_axis": "towards a neighbouring P", "isotope": "35Cl", "quadrupole_coupling_size_MHz": 62.4, "highest_NQR_line_MHz": 31.2}, "F1": {"Vzz_1e21_V_per_m2": 19.1, "asymmetry": 0.01}, "F2": {"Vzz_1e21_V_per_m2": 20.1, "asymmetry": 0.05}, "F3": {"Vzz_1e21_V_per_m2": 20.0, "asymmetry": 0.01}, "F4": {"Vzz_1e21_V_per_m2": 17.0, "asymmetry": 0.36}, "F5": {"Vzz_1e21_V_per_m2": 19.9, "asymmetry": 0.01}}}, "ground_state": {"method": "r²SCAN+rVV10", "program": "dft", "energy_above_hull_meV_per_atom": 80, "magnetic_order": "none"}, "notes_on_the_results": {"notes": ["By Löwdin's projections, Cl1's p orbital along the axis of Vzz holds 1.36 electrons, and the two across it 1.89 each on average; Cl2's p orbital along the axis of Vzz holds 1.35 electrons, and the two across it 1.89 each on average. These counts move charge from anions to cations, so they compare only between sites with like neighbours, and to about 0.03 electron. In our tests such counts followed large changes of a gradient, but not always those of about 10%."]}, "run_times": {"this_property": ["r²SCAN+rVV10 single point with electric field gradients (52 atoms, 75 k-points): 25 s on 16 vCPUs (Intel Xeon).", "r²SCAN+rVV10 single point (52 atoms, 75 k-points): 70 s on 16 vCPUs (Intel Xeon).", "Together these used 25 vCPU-minutes."]}}